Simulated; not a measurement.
{"formula": "Nb3V5Ir4B8", "space_group": "Pm", "property": "plasma frequency and Fermi velocity", "method": {"name": "r²SCAN", "program": "The DFT code and BoltzTraP2 26.3.1", "known_error": "In our tests on 28 metals, its plasma frequencies missed the measured ones by 13% in the median and were mostly too high, most of all in the magnets Fe and FeSn, at 1.7 and 2.6 times the measured."}, "notes": ["BoltzTraP2 interpolated the bands from 672 irreducible k-points. The sums over the Fermi surface are at 300 K, without spin–orbit coupling. The plasma frequency is Drude's, unscreened. All electrons are taken to have one mean free path λ, which isn't calculated. Correlations that make electrons heavier are left out."], "structure": {"cell": {"a": 7.259, "b": 3.204, "c": 9.316, "beta": 90.14}, "sites": [["Nb", "1a", 0, 0, 0], ["Nb", "1a", 0.3541, 0, 0.2592], ["Nb", "1b", 0.4996, 0.5, 0.7569], ["V", "1a", 0.6082, 0, 0.9946], ["V", "1a", 0.7494, 0, 0.2694], ["V", "1b", 0.1042, 0.5, 0.7637], ["V", "1b", 0.2437, 0.5, 0.494], ["V", "1b", 0.8592, 0.5, 0.4989], ["Ir", "1a", 0.5484, 0, 0.5208], ["Ir", "1a", 0.8101, 0, 0.7333], ["Ir", "1b", 0.0423, 0.5, 0.2401], ["Ir", "1b", 0.3108, 0.5, 0.021], ["B", "1a", 0.0473, 0, 0.3992], ["B", "1a", 0.0565, 0, 0.5894], ["B", "1a", 0.2854, 0, 0.6649], ["B", "1a", 0.2937, 0, 0.8596], ["B", "1b", 0.5628, 0.5, 0.3647], ["B", "1b", 0.5671, 0.5, 0.1692], ["B", "1b", 0.7889, 0.5, 0.0924], ["B", "1b", 0.7963, 0.5, 0.8951]], "relaxed_in": "r²SCAN", "starting_structure": "a calculated one from the Alexandria database"}, "values": {"plasma_frequency_eV": 3.3, "rms_fermi_velocity_1e5_m_per_s": 3.02, "resistivity_times_mean_free_path_1e-16_ohm_m2": 14.8, "lowest_plasma_frequency_eV": 2.3, "highest_plasma_frequency_eV": 3.94, "resistivity_times_mean_free_path_along_best_axis_1e-16_ohm_m2": 10.5, "resistivity_times_mean_free_path_along_worst_axis_1e-16_ohm_m2": 26.4}, "ground_state": {"method": "r²SCAN", "program": "dft", "energy_above_hull_meV_per_atom": 81, "magnetic_order": "none"}, "notes_on_the_results": {"notes": ["The plasma frequency is 3.94 eV along b, 3.45 along c and 2.30 along a, with a root mean square of 3.30. On their own k-mesh, these sums have 0.50 states per eV and atom at the Fermi level.", "The resistivity times λ is 10.5 × 10⁻¹⁶ Ω m² along b, 14.4 along c and 26.4 along a, with a harmonic mean of 14.8."]}, "run_times": {"this_property": ["r²SCAN single point with band energies, 5 runs (20 atoms, 216 k-points): from 22 s (bands at 95 k-points) to 82 s (bands at 672 k-points) on 16 vCPUs, summing to 4.6 min.", "BoltzTraP2, band interpolation and Boltzmann transport, 3 runs (20 atoms, 9 bands): from 3 s (95 irreducible k-points) to 3 s (672 irreducible k-points) on 4 vCPUs (AMD EPYC), summing to 9 s.", "Together these used 74 vCPU-minutes."]}}